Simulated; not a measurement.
{"formula": "Sr3Pd2Sn3", "space_group": "Cmcm", "property": "electric field gradients and quadrupole couplings", "method": {"name": "r²SCAN", "program": "our DFT code", "known_error": "In our tests on 74 crystals, 83 quadrupole couplings of various elements lay typically 10% from the measured ones, and within 25% four times in five, though small ones can be far off."}, "notes": ["The gradients are for atoms at rest. Vzz is the tensor's principal value of largest size. A coupling is the size of eQVzz/h, for the isotope's tabulated quadrupole moment Q (Stone, IAEA, INDC(NDS)-0833, 2021). A site's number counts its element's sites in the structure's order.", "Spin–orbit coupling is left out, which can move the gradients at and beside Sn. In our tests it moved some heavy elements' by next to nothing, and Bi's in Bi₂Se₃ by over half.", "The gradient at Pd is what is left of large parts that cancel. In our repeats of gradients over 0.3 × 10²¹ V/m² that passed our other checks, our DFT code's and VASP's sizes differed by over a quarter at 3 of 36 sites of Pd and 12 of 55 of Pt."], "caution": "Some of these results are doubtful; see the notes after them.", "values": {"sites": {"Sr1": {"Vzz_1e21_V_per_m2": -1.2, "asymmetry": 0.05, "isotope": "87Sr", "quadrupole_coupling_size_MHz": 8.86, "highest_NQR_line_MHz": 1.48}, "Sr2": {"Vzz_1e21_V_per_m2": 2.65, "asymmetry": 0.38, "isotope": "87Sr", "quadrupole_coupling_size_MHz": 19.6, "highest_NQR_line_MHz": 3.22}, "Pd": {"Vzz_1e21_V_per_m2": 5.59, "asymmetry": 0.29, "Vzz_axis": "at 84° to its shortest bond (to Sn)", "isotope": "105Pd", "quadrupole_coupling_size_MHz": 89.3, "highest_NQR_line_MHz": 26.3}, "Sn1": {"Vzz_1e21_V_per_m2": 4.05, "asymmetry": 0.37}, "Sn2": {"Vzz_1e21_V_per_m2": 15.5, "asymmetry": 0.46}}}, "structure": {"cell": {"a": 4.765, "b": 11.405, "c": 16.22}, "sites": [["Sr", "4c", 0, 0.132, 0.25], ["Sr", "8f", 0, 0.4217, 0.1111], ["Pd", "8f", 0, 0.2897, 0.6002], ["Sn", "4c", 0, 0.8309, 0.25], ["Sn", "8f", 0, 0.1365, 0.0359]], "relaxed_in": "r²SCAN", "starting_structure": "a calculated one from the Alexandria database"}, "ground_state": {"method": "r²SCAN", "program": "our DFT code", "energy_above_hull_meV_per_atom": 45, "magnetic_order": "none"}, "notes_on_the_results": {"notes": ["By Löwdin's projections, Pd's d orbitals hold 9.35 electrons, and dxy + dx²−y² − (dxz + dyz)/2 − dz² is −0.03, with z along the axis of Vzz. These counts move charge from anions to cations, so they compare only between sites with like neighbours, and to about 0.03 electron. A positive imbalance makes Vzz more positive, but uneven p orbitals, which aren't counted, often outweigh it.", "At Sr1, Sr2, Sn1 and Sn2, a coarser mesh of k-points may change the gradient by up to a quarter, or by 0.04 × 10²¹ V/m² where it is small."]}, "run_times": {"this_property": ["Our DFT code, r²SCAN single point with electric field gradients, 2 runs (16 atoms): 19 s (288 k-points) and 31 s (480 k-points) on 16 vCPUs (AMD EPYC).", "Our DFT code, r²SCAN single point (16 atoms, 288 k-points): 43 s on 16 vCPUs (AMD EPYC).", "Together these used 25 vCPU-minutes."]}}